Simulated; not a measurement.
{"fragment": "CH3CH2CH2", "formula": "C3H7", "face": "RhAl(110)", "about": "Part of a network of reactions for the thermal atomic layer deposition of RhAl on itself. The slab was cut from the crystal at rev-vdW-DF2's lattice (a = 2.990 Å), and is 6.4 Å thick, with its lowest 50% of atoms held and Al and Rh outermost. In rev-vdW-DF2 it had the lowest surface energy of 8 endings of 5 low-index faces that aren't polar, each in its smallest cell, at chemical potentials midway between those of the film's equilibria with its two neighbouring solids. In rev-vdW-DF2's tests of this slab with Cl, CO and an adatom, a finer k-mesh than the energies' moved an energy of adsorption by up to 0.04 eV (2.3%), a wider cell (where the site was the same) by 0.009 eV (0.5%), and more held layers by 0.06 eV (3.7%), where the percentages are of those energies' mean size.", "method": "Plane-wave PAW DFT. rev-vdW-DF2 made the structures and vibrations, from starts that learned potentials proposed, and r²SCAN+rVV10, optB88-vdW and RPBE are single points on those structures. optB88-vdW is close kin to rev-vdW-DF2, so their agreement shows little, and RPBE has no dispersion, so it binds large fragments too weakly. A star marks what is adsorbed. Each fragment is alone in its cell on a clean face, where a film that grows is crowded and rough. Energies are electronic, with no zero-point energy unless they say so. The slab is Al32Rh32, with its lowest 32 atoms held, in a cell of 1.01 nm² by 25 Å, with a dipole correction. Its k-mesh is 2×2 shifted for structures and 3×3 for energies, which are extrapolated from a Gaussian smearing of 0.2 eV. Each energy had a search for lower electronic states. rev-vdW-DF2's also tested for a magnet, and the other methods have spin only where it found one. Free molecules and solids were relaxed in rev-vdW-DF2 too, in cells and meshes of their own, and each method has one cutoff for them and the slab. Atoms count as bonded within 1.22 times the sum of their covalent radii plus 0.1 Å, and hollows of different stacking aren't told apart. Wavenumbers are with the slab held still, so by the reduced mass the stretch of a bond to one of its atoms is too low, by up to about half where that atom is much the lighter.", "search": "The learned potential PET-MAD relaxed 112 starts, which were made by docking it at random sites. It then tried 64 changes to the lowest. Another learned potential relaxed 144 more starts. DFT relaxed 5 of the proposed structures.", "known_errors": ["Against 9 binding energies of H, O and small molecules on Ru, Rh and Ir, derived from measurements, the mean absolute error was 0.33 eV (29% of the mean size) in rev-vdW-DF2, 0.49 (43%) in r²SCAN+rVV10, 0.33 (29%) in optB88-vdW and 0.29 (25%) in RPBE. In rev-vdW-DF2, all of them were too strong. RPBE's error is mostly that of NH₃ and two alkanes, which it binds too weakly or not at all. In rev-vdW-DF2, 7 differences between them of over 0.2 eV (0.61 on average) were 25% off, and 100% had the right sign. So rev-vdW-DF2 missed our pass mark (0.2 eV and 25%, with differences under 50% off and 85% right in sign). Trends between faces are barely tested. No measured case had a halogen, a precursor or a large ligand, or was on Mo or a compound.", "A random 75 early fragments were searched again, about three times as hard and from another seed. In rev-vdW-DF2 that found a state over 0.1 eV lower (3% of a mean formation energy) in 6 of them, by at most 0.8 eV. The larger ones among them had had about 50 to 65 starts on PET-MAD, where later ones have 112."], "first_starts_that_became_something_else_on_PET-MAD": {"CH3CHCH2* + H*": 1}, "formation_energy_eV": {"reaction": "3 CH4(g) → CH3CH2CH2* + 2.5 H2(g)", "rev-vdW-DF2": 1.74, "r²SCAN+rVV10": 1.89, "optB88-vdW": 1.72, "RPBE": 2.78, "range": "1.06 eV, 52% of their mean size (0.17 eV without RPBE)", "signs": "agree"}, "in_rev-vdW-DF2": {"bonded": "C to 1 Rh", "bonds_to_the_slab_Å": {"C1–Rh(s)": [2.21]}, "own_bonds_Å": {"C1–C4": 1.52, "C4–C7": 1.52}, "bader_charge_e": -0.19, "bader_charges_e": {"C1": -0.15, "C4": 0.06, "C7": 0.01}, "work_function_eV": {"clean": 5.05, "with_it": 4.65}, "d_band_centre_of_the_bonded_atoms_when_clean_eV": -1.61, "largest_move_of_a_slab_atom_Å": 0.14, "wavenumbers_cm-1": "47 77 82 163 210 279 362 410 646 746 854 957 966 1049 1101 1168 1223 1297 1321 1358 1404 1415 1426 2617 2864 2892 2926 2959 2978 3010", "poses_and_their_eV_above_it_on_the_structures_mesh": [["C to 1 Rh", 0.0], ["C to 1 Rh", 0.07], ["C to 1 Al and 2 Rh", 0.15]], "structure_Å": "C1 0.00 0.00 2.16; H2 0.86 -0.62 2.45; H3 0.27 1.04 2.41; C4 -1.21 -0.42 2.98; H5 -2.10 0.18 2.71; H6 -1.00 -0.15 4.04; C7 -1.55 -1.90 2.96; H8 -2.38 -2.15 3.63; H9 -1.88 -2.23 1.93; H10 -0.68 -2.53 3.22; Rh(s) -0.14 0.00 -0.04"}, "run_times": ["a search for a fragment's poses with the learned potential PET-MAD (74 atoms): 347 s on 16 vCPUs (AMD EPYC).", "relaxations with a learned potential, and not DFT (74 atoms): 10 s on one shared H100.", "rev-vdW-DF2 relaxation of a slab, 6 runs (64 to 74 atoms): 21 to 604 s each on 16 vCPUs (AMD EPYC, Intel Xeon).", "rev-vdW-DF2 single point on a slab, with a search for lower electronic states, 3 runs (64 to 74 atoms): 12 to 182 s each on 16 vCPUs (AMD EPYC).", "r²SCAN+rVV10 single point on a slab, with a search for lower electronic states, 2 runs (64 to 74 atoms): 72 to 90 s each on 16 vCPUs (AMD EPYC).", "optB88-vdW single point on a slab, with a search for lower electronic states, 2 runs (64 to 74 atoms): 21 to 34 s each on 16 vCPUs (AMD EPYC).", "RPBE single point on a slab, with a search for lower electronic states, 2 runs (64 to 74 atoms): 18 to 21 s each on 16 vCPUs (AMD EPYC).", "rev-vdW-DF2 force constants of an adsorbate by finite differences in the DFT code, 2 runs (74 atoms): 271 to 288 s each on 16 vCPUs (AMD EPYC)."]}